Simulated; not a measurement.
{"formula": "CsBa2PaS5", "space_group": "Immm", "property": "effective masses", "method": {"name": "r²SCAN+rVV10 without spin–orbit coupling or phonons, as the bare bands' conductivity masses, averaged over each edge's carriers at 300 K", "program": "The DFT code and BoltzTraP2 26.3.1"}, "notes": ["A carrier's mass is the harmonic mean over directions.", "The distance to the next band is the least at one k-point, among the states within 0.1 eV of the edge.", "In reality an actinide's 5f bands are much changed by spin–orbit coupling and by correlation, which are left out, so the figures for any edge that is made of them are only a rough guide.", "Coordinates of k are in the reciprocal axes of the conventional cell.", "The remaining notes are on the crystal's structure and ground state.", "Few compounds of Pa have been made, so a missing competing phase is likelier than usual.", "The gap in r²SCAN+rVV10 is typically 20 to 30% too narrow, by our tests.", "With spin–orbit coupling a gap in r²SCAN+rVV10 is usually too narrow, so it needn't be nearer the real one than the gap without."], "caution": "Some of these results are doubtful; see the notes after them.", "structure": {"cell": {"a": 5.199, "b": 7.716, "c": 14.744}, "sites": [["Cs", "2a", 0, 0, 0], ["Ba", "4j", 0.5, 0, 0.2864], ["Pa", "2c", 0.5, 0.5, 0], ["S", "2d", 0.5, 0, 0.5], ["S", "8l", 0, 0.2288, 0.3674]], "relaxed_in": "r²SCAN+rVV10", "starting_structure": "a calculated one from the Alexandria database"}, "values": {"electron_mass_mₑ": 4.8, "electron_masses_by_direction_mₑ": {"along a": 2.0, "along c": 12, "along b": 19}, "electron_density_of_states_mass_mₑ": 9.1, "effective_density_of_conduction_states_at_300_K_per_cm3": 6.9e+20, "conduction_bottom_at": "near k = (0.4, 0, 0.09)", "distance_to_the_next_conduction_band_eV": 0.01, "hole_mass_mₑ": 1.7, "hole_masses_by_direction_mₑ": {"along b": 0.64, "along c": 7.8, "along a": 11}, "hole_density_of_states_mass_mₑ": 4.4, "effective_density_of_valence_states_at_300_K_per_cm3": 2.3e+20, "valence_top_at": "near k = (0.11, 0, 1)", "distance_to_the_next_valence_band_eV": 0.25}, "ground_state": {"method": "r²SCAN+rVV10", "program": "dft", "energy_above_hull_meV_per_atom": 1, "magnetic_order": "none"}, "notes_on_the_results": {"on_the_method": {"known_error": "We have no test on bands as narrow as its electrons', whose masses depend strongly on the functional, and whose real carriers often hop as small polarons."}}, "run_times": {"this_property": ["r²SCAN+rVV10 single point with band energies, 2 runs (9 atoms, 45 k-points): 9 s (bands at 2 k-points) and 15 s (bands at 42 k-points) on 4 vCPUs.", "r²SCAN+rVV10 single point with band energies, 4 runs (9 atoms, 45 k-points): from 9 s (bands at 242 k-points) to 17 s (bands at 320 k-points) on 16 vCPUs (AMD EPYC), summing to 50 s.", "BoltzTraP2, band interpolation and Boltzmann transport (9 atoms, 7 bands, 496 irreducible k-points): 5 s on 4 vCPUs (AMD EPYC).", "Together these used 15 vCPU-minutes."]}}